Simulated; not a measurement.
{"formula": "PbMn2SnO8", "space_group": "Cmmm", "property": "relaxed structure and formation energy", "method": {"name": "r²SCAN+U (U = 1.7 eV on Mn)", "program": "dft", "known_error": "On oxides and halides with a U in our tests, it missed measured formation enthalpies by 0.03 eV per atom and volumes by 1% on average. Its competing phases and elements may have used any of our builds. Put on one zero, their energies agreed within 0.13 meV per atom in nine of ten, but about one magnetic run in fifty ended in another state."}, "notes": ["A learned potential took the relaxation's first steps, and DFT finished it. No distortion of lower symmetry was looked for, except any that an order of spins or orbitals brings, so the crystal may be unstable against one.", "The values with spin–orbit coupling rest on a further run, with no atom moved and the spins started along c. All the others leave it out. In our tests on four compounds of Pb, formation energies lay 0.12 eV per atom below measured enthalpies on average without the coupling, and 0.03 below with it.", "The hull is built from a list of measured and predicted phases of these elements, in the same method. Most of those were relaxed by a learned potential and then loosely by DFT, which in a few left the potential's cell as it was.", "The energies of the metals with a U, and of O₂, F₂ and Cl₂, each have a shift that is fitted to measured formation enthalpies.", "A label such as O1 counts that element's sites, in the structure's order.", "The formation energy is relative to fcc Pb, Mn's fitted energy, grey Sn and O₂'s fitted energy.", "Our list of phases has no other structure of this formula, so none was compared.", "Its gap is called direct or indirect in the zone of the magnetic cell, which is twice as large as the crystal's primitive cell and folds its bands.", "In our tests on oxides, the gap in r²SCAN with a U missed measured ones by 0.5 eV on average, and was about as often too wide as too narrow.", "r²SCAN+U can choose the wrong magnetic order, or give one to a crystal that really has none."], "structure": {"cell": {"a": 6.503, "b": 6.615, "c": 6.215}, "sites": [["Pb", "2a", 0, 0, 0], ["Mn", "4l", 0, 0.5, 0.2541], ["Sn", "2d", 0, 0, 0.5], ["O", "4i", 0, 0.3263, 0], ["O", "4j", 0, 0.3183, 0.5], ["O", "8o", 0.2103, 0, 0.2603]], "relaxed_in": "r²SCAN+U (U = 1.7 eV on Mn)", "before_relaxation": {"source": "a calculated one from the Open Quantum Materials Database", "space_group": "Cmmm", "cell": {"a": 6.489, "b": 6.604, "c": 6.321}, "sites": [["Pb", "2a", 0, 0, 0], ["Mn", "4l", 0, 0.5, 0.2543], ["Sn", "2d", 0, 0, 0.5], ["O", "4i", 0, 0.327, 0], ["O", "4j", 0, 0.3185, 0.5], ["O", "8o", 0.2092, 0, 0.26]]}}, "values": {"formation_energy_eV_per_atom": -1.601, "energy_above_hull_meV_per_atom": 97, "band_gap_eV": 0.74, "gap_is_direct": false, "least_direct_gap_eV": 1.14, "density_g_per_cm3": 7.0, "volume_Å3_per_atom": 11.14, "magnetic_order": "antiferromagnetic", "kind_of_order_is_decided_in_this_method": true, "net_moment_μB_per_formula_unit": 0.0, "formation_energy_with_spin_orbit_eV_per_atom": -1.579, "band_gap_with_spin_orbit_eV": 0.75, "dimensions_of_bonding": 3, "is_polar": false, "nearest_neighbours_Å": {"Mn–O": 1.88, "Sn–O": 2.02, "Pb–O": 2.12}, "neighbours": {"Pb": "6 O (4 at 2.12 and 2 at 2.16 Å) [PbO₆ octahedron, angles 80 to 100°]", "Mn": "6 O (2 at 1.88, 2 at 1.94 and 2 at 1.95 Å) [MnO₆ octahedron, angles 72 to 106°]", "Sn": "6 O (4 at 2.02 and 2 at 2.11 Å) [SnO₆ octahedron, angles 85 to 95°]", "O1": "2 Mn at 1.95 Å (108° apart) and 1 Pb at 2.16 Å", "O2": "2 Mn at 1.94 Å and 1 Sn at 2.11 Å", "O3": "1 Mn at 1.88 Å, 1 Sn at 2.02 Å and 1 Pb at 2.12 Å"}, "shortest_distances_of_other_pairs_Å": {"Mn–Mn": 3.06, "Pb–Sn": 3.11, "Mn–Sn": 3.59, "Pb–Mn": 3.61}, "lowest_mixture_of_other_formulas": [{"formula": "PbMn2O6", "space_group": "P-31m", "share_of_atoms": 0.75, "formation_energy_eV_per_atom": -1.608, "structure_is_from": "Alexandria"}, {"formula": "SnO2", "space_group": "P4_2/mnm", "share_of_atoms": 0.25, "formation_energy_eV_per_atom": -1.968, "structure_is_from": "the Materials Project"}], "energy_above_that_mixture_meV_per_atom": 97}, "notes_on_the_results": {"notes": ["Through its 6 O, Pb shares edges with 2 Sn, and corners with 8 Mn. Through its 6 O, Mn shares edges with 2 Mn, and corners with 4 Pb and 4 Sn. Through its 6 O, Sn shares edges with 2 Pb, and corners with 8 Mn.", "Occupations of the d shells' natural orbitals, out of 1 for each spin, with U = 1.7 eV on Mn: Mn, majority 0.99 × 3, 0.52, 0.47 and minority 0.31, 0.30, 0.14, 0.13, 0.07."]}, "run_times": {"relaxation_and_ground_state": ["The learned potential PET-OMat, first guess at the structure, which DFT may not use (12 atoms): 8 s on 4 vCPUs (Intel Xeon).", "r²SCAN+U single point, 17 runs: from 11 s (12 atoms, 150 k-points, light settings) to 32 s (24 atoms, 54 k-points, spin-polarised, light settings) on 4 vCPUs (Intel Xeon), summing to 5.9 min.", "r²SCAN+U single point, 13 runs (spin-polarised): from 4 s (24 atoms, 75 k-points, light settings) to 50 s (24 atoms, 320 k-points) on 16 vCPUs, summing to 3.5 min.", "r²SCAN+U search for the lowest filling of the orbitals (12 atoms, 32 k-points, spin-polarised, light settings): 15 s on 4 vCPUs (Intel Xeon).", "r²SCAN+U relaxation (12 atoms, 256 k-points, spin-polarised, 6 steps): 22 s on 16 vCPUs (Intel Xeon).", "r²SCAN+U single point with band energies, 4 runs (24 atoms, spin-polarised): from 14 s (48 k-points, bands at 14 k-points) to 77 s (320 k-points, bands at 120 k-points) on 16 vCPUs, summing to 2.5 min.", "r²SCAN+U+SOC single point with band energies (24 atoms, 48 k-points, bands at 14 k-points): 73 s on 16 vCPUs (Intel Xeon).", "Together these used 2.4 vCPU-hours."]}}